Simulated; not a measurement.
{"formula": "Tl2BaI4", "space_group": "Cmmm", "property": "effective masses", "method": {"name": "r²SCAN+rVV10 without spin–orbit coupling or phonons, as the bare bands' conductivity masses, averaged over each edge's carriers at 300 K", "program": "The DFT code and BoltzTraP2 26.3.1", "known_error": "Without spin–orbit coupling, masses in compounds of Tl, Pb, Bi, Po or At can be far off, and in our tests on two lead chalcogenides were about four times the measured ones or more."}, "notes": ["A carrier's mass is the harmonic mean over directions.", "The distance to the next band is the least at one k-point, among the states within 0.1 eV of the edge.", "Spin–orbit coupling on its heavy atoms can change the masses markedly.", "Coordinates of k are in the reciprocal axes of the conventional cell.", "The remaining notes are on the crystal's structure and ground state.", "Without spin–orbit coupling, the gap in r²SCAN+rVV10 of a halide of Tl or Pb is typically about 10% too narrow.", "With spin–orbit coupling a gap in r²SCAN+rVV10 is usually too narrow, so it needn't be nearer the real one than the gap without."], "structure": {"cell": {"a": 9.439, "b": 13.87, "c": 5.076}, "sites": [["Tl", "4e", 0.25, 0.25, 0], ["Ba", "2c", 0.5, 0, 0.5], ["I", "4g", 0.2521, 0, 0], ["I", "4j", 0, 0.2518, 0.5]], "relaxed_in": "r²SCAN+rVV10", "starting_structure": "a calculated one, made by putting other elements into a structure from the Materials Project or the Crystallography Open Database and relaxing it with the learned potential PET-OMat"}, "values": {"electron_mass_mₑ": 0.32, "electron_masses_by_direction_mₑ": {"along c": 0.21, "along a": 0.28, "along b": 1.0}, "electron_density_of_states_mass_mₑ": 0.38, "effective_density_of_conduction_states_at_300_K_per_cm3": 5.9e+18, "conduction_bottom_at": "Γ", "distance_to_the_next_conduction_band_eV": 0.62, "hole_mass_mₑ": 0.41, "hole_masses_by_direction_mₑ": {"along a": 0.33, "along c": 0.41, "along b": 0.56}, "hole_density_of_states_mass_mₑ": 0.4, "effective_density_of_valence_states_at_300_K_per_cm3": 6.2e+18, "valence_top_at": "zone-boundary point k = (0, 1, 0.5)", "distance_to_the_next_valence_band_eV": 1.2}, "ground_state": {"method": "r²SCAN+rVV10", "program": "dft", "energy_above_hull_meV_per_atom": 65, "magnetic_order": "none"}, "run_times": {"this_property": ["r²SCAN+rVV10 single point with band energies (7 atoms, 32 k-points, bands at 36 k-points): 22 s on 4 vCPUs (Intel Xeon).", "r²SCAN+rVV10 single point with band energies, 5 runs (7 atoms, 32 k-points): from 10 s (bands at 225 k-points) to 26 s (bands at 320 k-points) on 16 vCPUs (Intel Xeon), summing to 89 s.", "BoltzTraP2, band interpolation and Boltzmann transport (7 atoms, 2 bands, 644 irreducible k-points): 11 s on 4 vCPUs (AMD EPYC).", "Together these used 26 vCPU-minutes."]}}